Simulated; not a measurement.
{"property": "segregation of a dopant, solute or vacancy to a planar fault", "host": "Cu", "host_structure": "fcc", "fault": "coherent twin boundary on (1 1 1)", "guest": "In on a site of Cu", "series": ["Guests on sites of Cu at the coherent twin boundary on (1 1 1) in fcc Cu"], "definition": "A segregation energy is that of the cell with the guest at a site, less that with it at the reference, 8.3 Å from the fault's middle. A negative one means that the fault binds the guest.", "method": "r²SCAN, with plane waves and PAW, in a fixed periodic cell of 192 sites, in which the faults lie 17 Å apart and the guest 8.8 Å from its images. The learned potential PET-MAD, which knows no charge, relaxed 15 starts, with the guest or its neighbours pushed off each site. r²SCAN relaxed every atom, from each ideal site, keeping each start's symmetry. The plane waves faded out smoothly about a cutoff of 450 eV, with Gaussian smearing of 0.2 eV, and energies are taken to zero width. It was relaxed on 4×4×1 k-points, and its energy is on 7×7×2. The DFT code's search for lower electronic states ran on each final structure, on the coarser mesh, and included magnetic ones. PBEsol and RPBE repeated the main sites as single points on r²SCAN's structures, at 360 and 360 eV. The structures were scaled by 0.997 for PBEsol and 1.027 for RPBE, which brings the pure host to that functional's own volume. There is no spin–orbit coupling, and no vibration or temperature. Neighbours are listed out to 3.08 Å, or to 1.22 times the nearest one's distance if that is more.", "known_errors": "No segregation energy has been checked directly. The changes that they imply in an intrinsic fault's energy missed their check against four measured alloys of Cu and Ag, with 5 to 10% of solute: all fell, as measured, but the median error was 75% (8 mJ/m²), and the three of Cu fell too far. Wider or longer cells, or denser k-meshes, moved the energies of ten substitutional solutes in nonmagnetic elemental metals by 0.005 eV (5%) on average, and at most by 0.02. Larger cells weren't tried in compounds. A search with three times the starts and no symmetry changed one of 13 cases drawn at random, none of them an interstitial, by over 0.01 eV. That was Ni in TiN, by 0.06, which can leave its site in several directions. A metal's expansion is an estimate, corrected by the finer mesh's stress and a guessed stiffness, and can differ by 0.05 Å from its relaxed structure's.", "segregation_energy_on_the_site_nearest_the_fault's_middle_eV": {"r2SCAN": -0.045, "PBEsol": -0.046, "RPBE": -0.037}, "agreement": "The methods agree on the sign. They span 0.009, or 21% of their mean size.", "sites": [{"height_ang": 0.0, "segregation_energy_eV": {"r2SCAN": -0.045, "PBEsol": -0.046, "RPBE": -0.037}, "r2SCAN": {"without_the_guest": {"stacking": "hexagonal", "neighbours_ang": "12 Cu at 2.530", "bader_charge_e": 0.0}, "neighbours_ang": "6 Cu at 2.603, 6 Cu at 2.628", "move_off_the_site_ang": 0.0, "bader_charge_e": 0.42, "segregation_on_the_coarser_mesh_eV": -0.038}}, {"height_ang": -2.07, "segregation_energy_eV": {"r2SCAN": -0.025, "PBEsol": -0.028, "RPBE": -0.02}, "r2SCAN": {"without_the_guest": {"stacking": "cubic", "neighbours_ang": "9 Cu at 2.528, 3 Cu at 2.532", "bader_charge_e": 0.0}, "neighbours_ang": "6 Cu at 2.603, 6 Cu at 2.625", "move_off_the_site_ang": 0.0, "bader_charge_e": 0.42, "segregation_on_the_coarser_mesh_eV": -0.019}}, {"height_ang": -4.13, "segregation_energy_eV": {"r2SCAN": -0.001}, "r2SCAN": {"without_the_guest": {"stacking": "cubic", "neighbours_ang": "12 Cu at 2.528", "bader_charge_e": 0.0}, "neighbours_ang": "6 Cu at 2.602, 6 Cu at 2.625", "move_off_the_site_ang": 0.0, "bader_charge_e": 0.42, "segregation_on_the_coarser_mesh_eV": -0.002}}, {"height_ang": -6.2, "segregation_energy_eV": {"r2SCAN": 0.0}, "r2SCAN": {"without_the_guest": {"stacking": "cubic", "neighbours_ang": "12 Cu at 2.528", "bader_charge_e": 0.0}, "neighbours_ang": "6 Cu at 2.602, 6 Cu at 2.626", "move_off_the_site_ang": 0.0, "bader_charge_e": 0.42, "segregation_on_the_coarser_mesh_eV": -0.004}}, {"height_ang": -8.26, "role": "the reference", "stands_at_eV": 0.0, "r2SCAN": {"without_the_guest": {"stacking": "cubic", "neighbours_ang": "12 Cu at 2.528", "bader_charge_e": 0.0}, "neighbours_ang": "6 Cu at 2.602, 6 Cu at 2.626", "move_off_the_site_ang": 0.0, "bader_charge_e": 0.42}}], "change_in_the_fault's_energy_for_each_percent_of_those_sites_mJ_per_m2": {"about": "It's an estimate for dilute guests spread at random, with no segregation. One part sums the energies on the 5 atomic planes of Cu nearest the fault, and is uncertain by about 0.7, from the reference alone. The other is from the fault's own stress, as each per cent changes the lattice by +0.286%, taken as alike along all axes.", "r2SCAN": -2.3, "its_parts": {"from_the_sites": -2.8, "from_the_lattice": 0.5}}, "relaxation_volume_at_the_reference_from_the_cell's_pressure_r2SCAN_ang3": 9.8, "clean_fault_r2SCAN": {"energy_mJ_per_m2": 24.3, "expansion_along_the_normal_ang": 0.01, "volume_for_each_site_ang3": 11.43}, "perfect_crystal_r2SCAN": {"space_group": "Fm-3m (225)", "unstrained_cell_to_which_the_indices_refer": {"a_ang": 3.576, "b_ang": 3.576, "c_ang": 3.576, "alpha": 90.0, "beta": 90.0, "gamma": 90.0}, "bulk_modulus_at_fixed_shape_and_sites_GPa": 162}, "structures_r2SCAN": {"about": "The atoms are those nearest the guest, in Å from it, with z along the fault's normal.", "cell_ang": [[7.585, -4.379, 0.0], [0.0, 8.759, 0.0], [0.0, 0.0, 33.043]], "at_a_height_of_0.0_ang": ["In 0.000 0.000 0.000", "Cu 1.310 2.249 0.000", "Cu 2.603 0.009 0.000", "Cu -1.293 -2.259 0.000", "Cu 1.293 -2.259 0.000", "Cu -2.603 0.009 0.000", "Cu -1.310 2.249 0.000", "Cu -1.304 0.753 -2.154", "Cu -1.304 0.753 2.154", "Cu 0.000 -1.506 -2.154", "Cu 0.000 -1.506 2.154", "Cu 1.304 0.753 -2.154", "Cu 1.304 0.753 2.154", "Cu -2.519 -1.455 -2.083", "Cu -2.519 -1.455 2.083", "Cu 2.519 -1.455 -2.083", "Cu 2.519 -1.455 2.083", "Cu 0.000 2.909 -2.083", "Cu 0.000 2.909 2.083", "Cu -3.786 -2.186 0.000", "Cu 0.000 4.372 0.000", "Cu 3.786 -2.186 0.000", "Cu -2.547 2.927 -2.089", "Cu -2.547 2.927 2.089", "Cu 1.262 -3.669 -2.089", "Cu 1.262 -3.669 2.089", "Cu -1.265 -0.730 -4.178", "Cu -1.265 -0.730 4.178", "Cu 0.000 1.460 -4.178", "Cu 0.000 1.460 4.178"], "at_the_reference": ["In 0.000 0.000 0.000", "Cu 1.301 2.254 0.000", "Cu 2.602 0.000 0.000", "Cu -1.301 -2.254 0.000", "Cu 1.301 -2.254 0.000", "Cu -2.602 0.000 0.000", "Cu -1.301 2.254 0.000", "Cu 1.305 0.753 -2.150", "Cu -1.305 -0.753 2.150", "Cu 1.305 -0.753 2.150", "Cu 0.000 -1.506 -2.150", "Cu 0.000 1.506 2.150", "Cu -1.305 0.753 -2.150", "Cu 2.521 1.455 2.081", "Cu -2.521 -1.455 -2.081", "Cu 0.000 -2.911 2.081", "Cu 2.521 -1.455 -2.081", "Cu -2.521 1.455 2.081", "Cu 0.000 2.911 -2.081", "Cu 3.793 2.190 0.000", "Cu 0.000 4.379 0.000", "Cu 3.793 -2.190 0.000", "Cu 2.545 -2.927 2.084", "Cu 1.262 -3.668 -2.084", "Cu -1.262 3.668 2.084", "Cu -2.545 2.927 -2.084", "Cu 1.265 0.730 4.174", "Cu -1.265 -0.730 -4.174", "Cu 0.000 -1.461 4.174", "Cu 1.265 -0.730 -4.174"]}, "run_times": ["r²SCAN relaxation of the perfect crystal, in the DFT code (1 atoms): 12 s on 8 vCPUs (AMD EPYC).", "r²SCAN relaxation of a fault, with single points of it and of the perfect crystal, in the DFT code, in which at least one calculation stopped for want of memory (16 atoms): 551 s on 16 vCPUs (AMD EPYC).", "a search of a guest's sites and forms on the learned potential PET-MAD (192 atoms): 70 s on 16 vCPUs (Intel Xeon).", "r²SCAN runs of the wide cell without a guest, in the DFT code, 2 runs (192 atoms): 88 to 359 s each on 16 vCPUs (AMD EPYC).", "r²SCAN relaxation and single point of a guest at one site, in the DFT code, 5 runs (192 atoms): 1,313 to 2,292 s each on 16 vCPUs (AMD EPYC).", "PBEsol search for the perfect crystal's volume, in the DFT code (1 atoms): 4 s on 8 vCPUs (AMD EPYC).", "PBEsol single points on r²SCAN's structures, in the DFT code, 3 runs (192 atoms): 445 to 774 s each on 16 vCPUs (AMD EPYC).", "RPBE search for the perfect crystal's volume, in the DFT code (1 atoms): 6 s on 8 vCPUs (AMD EPYC).", "RPBE single points on r²SCAN's structures, in the DFT code, 3 runs (192 atoms): 382 to 599 s each on 16 vCPUs (AMD EPYC)."]}